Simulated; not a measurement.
{"formula": "Ag3VSe3S", "space_group": "R3m", "property": "point defect", "of": {"defect": "F on S's site"}, "method": {"name": "r²SCAN+rVV10 supercell at one k-point, searched from several starting structures in PBEsol, corrected for its size, and set against HSE06's band edges", "program": "VASP 6.6.1, with our DFT code for the band edges and the permittivity, and pydefect 0.10.1 for the correction"}, "notes": ["Charges from +1 to −1 were calculated, in a supercell of 48 atoms whose images lie 10.3 Å apart. There, at one mean-value k-point, away from Γ, VASP relaxed twelve defect structures with PBEsol, and then, with r²SCAN+rVV10, the best at each charge that the defect held. A relaxation stops, often at its first step in the second functional, once it is predicted to gain under 4 meV more in the first or 8 meV in the second, and that gain is counted. One that runs out of steps may have up to 50 meV left. The size correction (after Kumagai and Oba) uses a static permittivity of 6.5 to 6.9 by axis.", "The remaining notes are on the crystal's structure and ground state.", "r²SCAN+rVV10 puts Cu's and Ag's filled d levels too high, so such a compound's gap is typically 0.6 to 1.1 eV too narrow, and can close."], "caution": "Some of these results are doubtful; see the notes after them.", "values": {"host_band_gap_eV": 1.55, "stable_charges": [1, 0, -1], "transition_levels": [{"charges": "+1/0", "above_valence_band_eV": 0.1, "below_conduction_band_eV": 1.45}, {"charges": "0/-1", "above_valence_band_eV": 1.41, "below_conduction_band_eV": 0.14}], "formation_energy_with_fermi_level_at_valence_band_top_eV": {"+1": 1.21, "0": 1.31, "-1": 2.72}, "formation_energy_with_fermi_level_in_mid_gap_eV": 1.31, "growth_for_these_energies": {"favours_the_defect": "most", "chemical_potentials_from_elements_at_0_K_eV": {"F": -3.58, "S": -0.45}, "in_equilibrium_with": ["the phases into which the crystal would decompose, in its place", "solid AgSe₂ (structure by analogy)", "solid Ag₂Se from the Materials Project", "solid V₃S₄ from the Materials Project", "solid V₅Se₈ from the Materials Project", "solid VF₃ from the Materials Project"]}, "unpaired_electrons": {"+1": 0, "0": 1, "-1": 0}}, "structure": {"cell": {"a": 8.378, "c": 10.852}, "sites": [["Ag", "9b", 0.1674, 0.8326, 0], ["V", "3a", 0, 0, 0.1655], ["Se", "9b", 0.1562, 0.8438, 0.2374], ["S", "3a", 0, 0, 0.9614]], "relaxed_in": "r²SCAN+rVV10", "starting_structure": "a calculated one from the Open Quantum Materials Database"}, "ground_state": {"method": "r²SCAN+rVV10", "program": "our DFT code", "energy_above_hull_meV_per_atom": 92, "magnetic_order": "none"}, "notes_on_the_results": {"notes": ["Aligned by the mean electrostatic potential, HSE06's valence-band top lies 0.30 eV below r²SCAN+rVV10's, and its conduction-band bottom 0.49 eV above r²SCAN+rVV10's, whose gap is 0.75 eV with the supercell's settings. Unless it is said below, a deep level stays put while those edges move, so its depth changes by that edge's shift.", "At a charge of +1, it has 1 V at 1.77 Å, where S had 1 V at 2.21 Å and 3 Ag at 2.46 Å (of which 3 Ag are now 2.91 to 2.96 Å away), and lies 0.7 Å off the site. At a charge of 0, with one unpaired electron and 82% of the atoms' spin on one V, it has 1 V at 1.80 Å, where S had 1 V at 2.21 Å and 3 Ag at 2.46 Å (of which 3 Ag are now 2.93 to 3.08 Å away), and lies 0.7 Å off the site. At a charge of −1, it has 3 Ag at 2.33 Å, where S had 1 V at 2.21 Å and 3 Ag at 2.46 Å (of which 1 V is now 3.77 Å away), and lies 1.3 Å off the site, and 3 Ag atoms have moved 0.7 Å towards the defect's site.", "These energies put the crystal 92 meV per atom above its competing phases of other formulas, so it is taken as level with them, which narrows the chemical potentials' range or fixes them.", "F₂ is taken as no richer than at 1000 K and 1 bar, and all else is at 0 K. No growth is in equilibrium with so unstable a crystal. Its own atoms' chemical potentials are on average 0.09 eV higher than those that are used, and one element's may be many times that, which would shift the formation energies, but not the levels.", "The level (+1/0) lies inside r²SCAN's own valence band, and would leave the gap if it moved with that edge to HSE06's. The level (0/−1) lies inside r²SCAN's own conduction band, and would leave the gap if it moved with that edge to HSE06's. The level (+1/0) lies so near the valence-band top that the charge +1 may not be stable. Only the nearest neighbours are listed, so longer bonds may be left out."], "on_the_method": {"known_error": "Twenty donors' levels were 0.15 eV from measured ones on average, but the seven deeper than 0.1 eV were 0.4 off and the worst 1.4; formation energies were 0.5 eV off for Schottky and Frenkel pairs, nearly all in halides, and a like calculation of neutral oxygen vacancies was 0.8 eV off."}}, "run_times": {"this_property": ["Our DFT code, r²SCAN single point, 2 runs (8 atoms): 10 s (54 k-points) and 15 s (196 k-points) on 4 vCPUs (AMD EPYC).", "Our DFT code, r²SCAN single point with band energies, 3 runs (8 atoms, 108 k-points): from 9 s (bands at 8 k-points) to 44 s (bands at 26 k-points) on 4 vCPUs, summing to 85 s.", "Our DFT code, HSE06 single point with band energies (8 atoms, 80 k-points, bands at 3 k-points): 2.4 min on 16 vCPUs (Intel Xeon).", "Our DFT code, r²SCAN single point with band energies (8 atoms, 108 k-points, bands at 4 k-points): 11 s on 4 vCPUs (Intel Xeon).", "Our DFT code, r²SCAN DFPT Γ-point phonons, permittivity and Born charges with their ground state (8 atoms, 108 k-points, further k-points of its own for the field's response): 53 s on 16 vCPUs (Intel Xeon).", "pydefect, finite-size charge corrections, 11 runs: 2 to 3 s each on 4 vCPUs (AMD EPYC), summing to 25 s.", "Its runs, timed or not, include those on the perfect crystal, and any on an element, but not those behind its hull of competing phases."]}}